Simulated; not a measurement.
{"formula": "AgMg2InS4", "space_group": "I-42m", "property": "dielectric response", "method": {"name": "r²SCAN perturbation theory, at 0 K", "program": "dft", "known_error": "In our tests against measurements, in r²SCAN, electronic permittivities under 5, in transition metals' compounds, were typically 10% off (4 crystals), and static ones under 20 were 4% off (85, mostly measured at room temperature)."}, "notes": ["The indices and the reflectance, at normal incidence, hold well below the gap and above the vibrations, and the polarisability is by Clausius and Mossotti's relation. A single permittivity is a mean over directions, and the single index and the reflectance follow from the mean electronic permittivity. The principal indices are listed lowest first, and the birefringence is their spread.", "Tensors have x along a and y in the plane of a and b, and a Born tensor is that of the atom at its site's listed position, with a row for each direction of the field.", "The listed frequencies are harmonic, at Γ and transverse, with each degenerate set given once. Stability away from Γ wasn't calculated.", "The static permittivity is for a cell that keeps its shape, so it leaves out any part from a piezoelectric strain.", "The remaining notes are on the crystal's structure and ground state.", "r²SCAN puts Cu's and Ag's filled d levels too high, so such a compound's gap is typically 0.6 to 1.1 eV too narrow, and can close."], "caution": "Some of these results are doubtful; see the notes after them.", "structure": {"cell": {"a": 5.797, "c": 11.238}, "sites": [["Ag", "2a", 0, 0, 0], ["Mg", "4d", 0, 0.5, 0.25], ["In", "2b", 0, 0, 0.5], ["S", "8i", 0.2429, 0.2429, 0.3698]], "relaxed_in": "r²SCAN", "starting_structure": "a calculated one from the Alexandria database"}, "values": {"static_permittivity": 7.45, "electronic_permittivity": 4.82, "ionic_permittivity": 2.63, "refractive_index": 2.2, "principal_refractive_indices": [2.176, 2.206, 2.206], "birefringence": 0.03, "reflectance_below_the_gap": 0.14, "electronic_polarisability_Å3_per_formula_unit": 25.3, "static_permittivity_tensor": [[7.35, 0, 0], [0, 7.35, 0], [0, 0, 7.64]], "electronic_permittivity_tensor": [[4.87, 0, 0], [0, 4.87, 0], [0, 0, 4.73]], "born_charges_e": [{"site": "Ag", "mean": 0.98, "tensor": [[1.06, 0, 0], [0, 1.06, 0], [0, 0, 0.83]]}, {"site": "Mg", "mean": 1.96, "tensor": [[1.9, 0.2, 0], [-0.2, 1.9, 0], [0, 0, 2.09]]}, {"site": "In", "mean": 2.75, "tensor": [[2.79, 0, 0], [0, 2.79, 0], [0, 0, 2.67]]}, {"site": "S", "mean": -1.91, "tensor": [[-1.91, -0.06, 0.31], [-0.06, -1.91, 0.31], [0.18, 0.18, -1.92]]}], "infrared_active_frequencies_cm-1": [58, 61, 110, 182, 194, 288, 301, 329, 331, 344], "permittivity_that_each_adds": [0.03, 0.04, 0.02, 0.31, 0.24, 0.59, 0.12, 0.19, 0.52, 0.57], "other_optical_frequencies_cm-1": [143, 248, 271, 316, 334], "highest_polar_longitudinal_frequency_cm-1": 391}, "ground_state": {"method": "r²SCAN", "program": "dft", "energy_above_hull_meV_per_atom": 15, "magnetic_order": "none"}, "notes_on_the_results": {"notes": ["The k-mesh may be coarse for the vibrations. It wasn't refined further, since a small error in their forces would change the static permittivity by under 4%.", "Of the 2.63 that the ions add to the mean permittivity, 0.59 comes from the vibration at 288 cm⁻¹ (kinetic energy 54% S, 29% Mg and 17% In), 0.57 from that at 344 cm⁻¹ (51% Mg and 49% S) and 0.52 from that at 331 cm⁻¹ (62% S and 33% Mg). The lowest vibration that adds 0.1 or more is at 182 cm⁻¹ (54% S, 26% In and 11% Ag), and adds 0.31. The polar vibrations' mean frequency, weighted by what each adds and taken over inverse squares, is 267 cm⁻¹. That leaves out those under 182 cm⁻¹, which together add only 0.09.", "The lowest optical vibration's kinetic energy is 61% Ag and 29% In, and the highest one's 51% Mg and 49% S."]}, "run_times": {"this_property": ["r²SCAN DFPT Γ-point phonons, permittivity and Born charges with their ground state (8 atoms, 75 k-points, 75-point k-mesh for the density and further k-points of its own for the field's response): 19 s on 16 vCPUs (AMD EPYC)."]}}